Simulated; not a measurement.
{"formula": "Zn2GeO4", "space_group": "R-3", "property": "Raman spectrum", "method": {"name": "harmonic modes at Γ, from force constants, Born charges and Raman tensors by perturbation theory in r²SCAN, with Placzek's formula for a powder's areas at 532 nm and 300 K, off resonance", "program": "The DFT code, with our own scripts for the modes, their symmetries and their areas", "known_error": "In our tests on 40 insulators, half of 110 measured Raman lines were met within 1.4%, and nine in ten within 7%; the line of largest area was the one that is measured strongest in 8 of 10 crystals (whose spectra we took from memory), and no efficiency was set against a measured one."}, "notes": ["Strongest means of largest area. Widths aren't calculated, and a narrow line may stand taller.", "Only a few kinds of bond are examined in naming a mode's motion, so it may also stretch others.", "The remaining notes are on the crystal's structure and ground state.", "A real form can lie above another if it is made at high pressure or temperature. DFT can also misrank two forms, as r²SCAN puts rutile above anatase, and hcp Co above bcc.", "The gap in r²SCAN is typically 20 to 30% too narrow, by our tests."], "caution": "Some of these results are doubtful; see the notes after them.", "values": {"lines_allowed_by_symmetry": 42, "strongest_line_cm-1": 789, "strongest_line_percent_of_area": 59, "strongest_line_efficiency_1e-9_per_cm_per_sr": 150, "total_efficiency_1e-9_per_cm_per_sr": 250, "lines": [{"frequency_cm-1": 65, "symmetry": "Ag", "area_percent_of_strongest": 16, "kinetic_energy_and_motion": "Zn 56%, Ge 27%, O 18%"}, {"frequency_cm-1": 68, "symmetry": "Eg", "area_percent_of_strongest": 5, "kinetic_energy_and_motion": "Zn 40%, O 37%, Ge 23%"}, {"frequency_cm-1": 80, "symmetry": "Eg", "area_percent_of_strongest": 5, "kinetic_energy_and_motion": "Zn 64%, Ge 19%, O 17%"}, {"frequency_cm-1": 92, "symmetry": "Ag", "area_percent_of_strongest": "<1", "kinetic_energy_and_motion": "Zn 62%, O 32%"}, {"frequency_cm-1": 94, "symmetry": "Eg", "area_percent_of_strongest": 1, "kinetic_energy_and_motion": "Zn 68%, Ge 16%, O 16%"}, {"frequency_cm-1": 103, "symmetry": "Ag", "area_percent_of_strongest": 1, "kinetic_energy_and_motion": "Zn 65%, Ge 18%, O 17%"}, {"frequency_cm-1": 113, "symmetry": "Ag", "area_percent_of_strongest": "<1", "kinetic_energy_and_motion": "O 41%, Zn 37%, Ge 22%"}, {"frequency_cm-1": 116, "symmetry": "Eg", "area_percent_of_strongest": 1, "kinetic_energy_and_motion": "Zn 47%, Ge 28%, O 24%"}, {"frequency_cm-1": 130, "symmetry": "Ag", "area_percent_of_strongest": "<1", "kinetic_energy_and_motion": "Zn 58%, O 22%, Ge 20%"}, {"frequency_cm-1": 143, "symmetry": "Eg", "area_percent_of_strongest": "<1", "kinetic_energy_and_motion": "Zn 55%, O 29%, Ge 16%"}, {"frequency_cm-1": 145, "symmetry": "Ag", "area_percent_of_strongest": "<1", "kinetic_energy_and_motion": "O 61%, Zn 32%"}, {"frequency_cm-1": 162, "symmetry": "Ag", "area_percent_of_strongest": "<1", "kinetic_energy_and_motion": "Zn 54%, O 42%"}, {"frequency_cm-1": 175, "symmetry": "Eg", "area_percent_of_strongest": 1, "kinetic_energy_and_motion": "O 75%, Zn 19%"}, {"frequency_cm-1": 192, "symmetry": "Eg", "area_percent_of_strongest": 2, "kinetic_energy_and_motion": "Zn 48%, O 48%"}, {"frequency_cm-1": 195, "symmetry": "Ag", "area_percent_of_strongest": "<1", "kinetic_energy_and_motion": "Zn 64%, O 27%"}, {"frequency_cm-1": 213, "symmetry": "Eg", "area_percent_of_strongest": "<1", "kinetic_energy_and_motion": "Zn 62%, O 35%"}, {"frequency_cm-1": 227, "symmetry": "Ag", "area_percent_of_strongest": "<1", "kinetic_energy_and_motion": "O 72%, Zn 25%"}, {"frequency_cm-1": 240, "symmetry": "Eg", "area_percent_of_strongest": 1, "kinetic_energy_and_motion": "O 61%, Zn 34%"}, {"frequency_cm-1": 248, "symmetry": "Ag", "area_percent_of_strongest": "<1", "kinetic_energy_and_motion": "O 46%, Zn 38%, Ge 15%"}, {"frequency_cm-1": 258, "symmetry": "Eg", "area_percent_of_strongest": "<1", "kinetic_energy_and_motion": "Zn 67%, O 23%"}, {"frequency_cm-1": 271, "symmetry": "Ag", "area_percent_of_strongest": "<1", "kinetic_energy_and_motion": "Ge 55%, O 30%, Zn 16%"}, {"frequency_cm-1": 293, "symmetry": "Eg", "area_percent_of_strongest": "<1", "kinetic_energy_and_motion": "Ge 44%, O 32%, Zn 23%"}, {"frequency_cm-1": 304, "symmetry": "Ag", "area_percent_of_strongest": 1, "kinetic_energy_and_motion": "Zn 42%, Ge 37%, O 22%"}, {"frequency_cm-1": 311, "symmetry": "Eg", "area_percent_of_strongest": "<1", "kinetic_energy_and_motion": "Ge 39%, O 33%, Zn 28%"}, {"frequency_cm-1": 327, "symmetry": "Eg", "area_percent_of_strongest": "<1", "kinetic_energy_and_motion": "O 49%, Ge 36%, Zn 15%"}, {"frequency_cm-1": 362, "symmetry": "Ag", "area_percent_of_strongest": "<1", "kinetic_energy_and_motion": "O 53%, Ge 27%, Zn 20%"}, {"frequency_cm-1": 489, "symmetry": "Eg", "area_percent_of_strongest": 1, "kinetic_energy_and_motion": "O 90%"}, {"frequency_cm-1": 490, "symmetry": "Ag", "area_percent_of_strongest": "<1", "kinetic_energy_and_motion": "O 90%"}, {"frequency_cm-1": 523, "symmetry": "Ag", "area_percent_of_strongest": 1, "kinetic_energy_and_motion": "O 91%"}, {"frequency_cm-1": 526, "symmetry": "Eg", "area_percent_of_strongest": "<1", "kinetic_energy_and_motion": "O 91%"}, {"frequency_cm-1": 544, "symmetry": "Ag", "area_percent_of_strongest": "<1", "kinetic_energy_and_motion": "O 89%"}, {"frequency_cm-1": 545, "symmetry": "Eg", "area_percent_of_strongest": "<1", "kinetic_energy_and_motion": "O 91%"}, {"frequency_cm-1": 574, "symmetry": "Ag", "area_percent_of_strongest": "<1", "kinetic_energy_and_motion": "O 93%"}, {"frequency_cm-1": 587, "symmetry": "Eg", "area_percent_of_strongest": 2, "kinetic_energy_and_motion": "O 94%"}, {"frequency_cm-1": 726, "symmetry": "Ag", "area_percent_of_strongest": "<1", "kinetic_energy_and_motion": "O 85%; stretches Ge–O"}, {"frequency_cm-1": 734, "symmetry": "Eg", "area_percent_of_strongest": 2, "kinetic_energy_and_motion": "O 85%; stretches Ge–O"}, {"frequency_cm-1": 737, "symmetry": "Ag", "area_percent_of_strongest": 12, "kinetic_energy_and_motion": "O 86%; stretches Ge–O"}, {"frequency_cm-1": 744, "symmetry": "Eg", "area_percent_of_strongest": 5, "kinetic_energy_and_motion": "O 86%; stretches Ge–O"}, {"frequency_cm-1": 768, "symmetry": "Eg", "area_percent_of_strongest": 7, "kinetic_energy_and_motion": "O 88%; stretches Ge–O"}, {"frequency_cm-1": 774, "symmetry": "Ag", "area_percent_of_strongest": "<1", "kinetic_energy_and_motion": "O 83%, Ge 16%; stretches Ge–O"}, {"frequency_cm-1": 789, "symmetry": "Ag", "area_percent_of_strongest": 100, "kinetic_energy_and_motion": "O 99%; stretches Ge–O"}, {"frequency_cm-1": 795, "symmetry": "Eg", "area_percent_of_strongest": "<1", "kinetic_energy_and_motion": "O 96%; stretches Ge–O"}], "optical_modes_by_where_symmetry_allows_them": {"Raman": "21Ag + 21Eg", "infrared": "20Au + 20Eu"}, "mean_electronic_permittivity": 3.29}, "structure": {"cell": {"a": 14.249, "c": 9.516}, "sites": [["Zn", "18f", 0.0215, 0.2117, 0.0843], ["Zn", "18f", 0.0243, 0.2152, 0.4172], ["Ge", "18f", 0.0196, 0.2143, 0.7498], ["O", "18f", 0.0027, 0.3279, 0.7485], ["O", "18f", 0.0842, 0.2088, 0.9037], ["O", "18f", 0.0877, 0.2106, 0.5976], ["O", "18f", 0.1015, 0.2142, 0.2501]], "relaxed_in": "r²SCAN", "starting_structure": "a measured one from the Crystallography Open Database"}, "ground_state": {"method": "r²SCAN", "program": "dft", "energy_above_hull_meV_per_atom": 8, "magnetic_order": "none"}, "notes_on_the_results": {"notes": ["In the vibration at 789 cm⁻¹, with the largest move of an atom taken as 0.1 Å, the first-order changes of length include +0.05 to +0.10 Å for Ge–O (1.75 to 1.76 Å long) and −0.06 to −0.02 Å for Zn–O (1.94 to 1.98 Å long, and changing most at 1.94).", "For the three strongest lines, the sites with at least 15% of the kinetic energy are: O4 (36%), O1 (35%) and O2 (17%) in the Ag line at 789 cm⁻¹; Zn1 (29%), Zn2 (27%) and Ge (27%) in the Ag line at 65 cm⁻¹; O3 (50%) and O2 (17%) in the Ag line at 737 cm⁻¹. An element's sites are numbered in the structure's order.", "With a least direct gap of only 2.73 eV in r²SCAN, the Raman strengths are rough, and in our test a gap of 1.2 eV gave ZnO the wrong strongest line. They grow fast as a gap narrows, so any error in the gap shows in them, and a laser of 2.33 eV that is near the real gap, or above it, gives other strengths, by resonance.", "A separate calculation of its harmonic spectrum, by frozen waves, found no imaginary mode at its own wavevectors.", "The remaining notes are on the crystal's structure and ground state.", "The crystal lies 8 meV per atom above another structure of this formula, one from Alexandria in space group P4_122."]}, "run_times": {"this_property": ["r²SCAN DFPT Γ-point phonons, permittivity and Born charges with their ground state (42 atoms, 3×3×3 k-mesh, further k-points of its own for the field's response): 2.5 min on 16 vCPUs (AMD EPYC).", "r²SCAN DFPT Raman tensors and χ⁽²⁾ with their ground state (42 atoms, 3×3×3 k-mesh, further k-points of its own for the field's response): 5.9 min on 16 vCPUs (AMD EPYC).", "Together these used 2.2 vCPU-hours."]}}